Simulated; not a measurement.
{"formula": "Mg3In2Sn4", "space_group": "C2/m", "property": "electric field gradients and quadrupole couplings", "method": {"name": "r²SCAN", "program": "dft", "known_error": "In our tests on 74 crystals, 83 quadrupole couplings of various elements lay typically 10% from the measured ones, and within 25% four times in five, though small ones can be far off."}, "notes": ["The gradients are for atoms at rest. Vzz is the tensor's principal value of largest size. A coupling is the size of eQVzz/h, for the isotope's tabulated quadrupole moment Q (Stone, IAEA, INDC(NDS)-0833, 2021). A site's number counts its element's sites in the structure's order.", "Spin–orbit coupling is left out, which can move the gradients at and beside In and Sn. In our tests it moved some heavy elements' by next to nothing, and Bi's in Bi₂Se₃ by over half.", "The remaining notes are on the crystal's structure and ground state.", "r²SCAN puts grey tin, the reference for Sn, about 0.1 eV per atom too far below white tin, the metal (against the real difference in Mehl et al., arXiv:2010.07168). So a metal's formation energy can be about 0.1 eV too high for each Sn atom, as our fit to measured intermetallics also finds, with a wide scatter. That changes its energy above the hull only where elemental Sn is a competing phase."], "caution": "Some of these results are doubtful; see the notes after them.", "values": {"sites": {"Mg1": {"Vzz_1e21_V_per_m2": 0.42, "asymmetry": 0.37, "isotope": "25Mg", "quadrupole_coupling_size_MHz": 2.02, "highest_NQR_line_MHz": 0.589}, "Mg2": {"Vzz_1e21_V_per_m2": -0.37, "asymmetry": 0.92, "isotope": "25Mg", "quadrupole_coupling_size_MHz": 1.79, "highest_NQR_line_MHz": 0.479}, "In": {"Vzz_1e21_V_per_m2": 4.57, "asymmetry": 0.64, "Vzz_axis": "at 48° to its shortest bond (to Sn)", "isotope": "115In", "quadrupole_coupling_size_MHz": 85.3, "highest_NQR_line_MHz": 13.7}, "Sn1": {"Vzz_1e21_V_per_m2": 5.6, "asymmetry": 0.47}, "Sn2": {"Vzz_1e21_V_per_m2": 5.49, "asymmetry": 0.94}}}, "structure": {"cell": {"a": 10.338, "b": 4.46, "c": 10.097, "beta": 107.65}, "sites": [["Mg", "2a", 0, 0, 0], ["Mg", "4i", 0.3371, 0, 0.4349], ["In", "4i", 0.3295, 0, 0.7718], ["Sn", "4i", 0.0205, 0, 0.3508], ["Sn", "4i", 0.3351, 0, 0.1069]], "relaxed_in": "r²SCAN", "starting_structure": "a calculated one from the Alexandria database"}, "ground_state": {"method": "r²SCAN", "program": "dft", "energy_above_hull_meV_per_atom": 132, "magnetic_order": "none"}, "notes_on_the_results": {"notes": ["By Löwdin's projections, In's p orbital along the axis of Vzz holds 0.60 electrons, and the two across it 0.78 each on average. These counts move charge from anions to cations, so they compare only between sites with like neighbours, and to about 0.03 electron. In our tests an imbalance of under 0.2 electron followed the gradient poorly.", "At Mg1, Mg2, Sn1 and Sn2, a coarser mesh of k-points may change the gradient by up to a quarter, or by 0.04 × 10²¹ V/m² where it is small.", "Where the asymmetry is near 1, Vzz's sign and axis say little."]}, "run_times": {"this_property": ["r²SCAN single point with electric field gradients, 2 runs (9 atoms): 18 s (960 k-points) and 31 s (1,920 k-points) on 16 vCPUs.", "r²SCAN single point (9 atoms, 480 k-points): 25 s on 16 vCPUs (AMD EPYC).", "Together these used 20 vCPU-minutes."]}}